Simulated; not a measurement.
{"material": "amorphous Al₄₂Hf₃₆Y₂₂ oxide", "nominal_atomic_percent": {"Al": 15.67, "Hf": 13.43, "O": 62.69, "Y": 8.21}, "how_its_cells_were_made": "The learned potential PET-MAD-S 1.6 cooled 6 melts of about 100 atoms (starting temperature 3900 to 4400 K) at 85 to 97 K/ps, with its pressure corrected to DFT's, to 45% of their starting temperature, and then to 300 K in a few ps. VASP, in r²SCAN+rVV10 without spin, then relaxed each glass's atoms and volume at 0 K. Springs kept the hot anions from pairing. So fast a quench leaves more disorder than a real glass has, and the composition may really crystallise or unmix.", "cell": "Number 6 of 6. One cell's values scatter about the glass's.", "atoms_in_the_cell": {"Al": 16, "Hf": 13, "O": 62, "Y": 8}, "structure": {"method": "A learned potential's quench, last relaxed in r²SCAN+rVV10 by our DFT code.", "cubic_cell_side_angstrom": 10.589, "positions_angstrom": {"Al": [[7.42, 2.93, 2.14], [7.07, 3.86, 9.75], [9.25, 1.97, 4.09], [4.86, 2.63, 2.93], [0.43, 9.23, 1.92], [3.56, 1.87, 5.58], [9.15, 7.96, 3.96], [4.12, 4.84, 4.9], [3.5, 5.01, 9.77], [9.74, 1.12, 0.69], [8.79, 8.84, 6.73], [2.87, 7.78, 0.69], [5.74, 3.41, 7.21], [6.38, 1.0, 5.36], [10.11, 3.52, 9.71], [9.91, 5.32, 3.55]], "Hf": [[0.85, 5.91, 0.72], [8.19, 9.26, 9.41], [4.61, 9.84, 7.85], [2.03, 2.01, 8.1], [5.34, 9.26, 0.42], [7.59, 10.15, 2.6], [6.02, 6.67, 8.04], [7.35, 4.76, 4.9], [0.39, 3.98, 6.11], [2.1, 7.52, 4.23], [3.52, 10.32, 3.0], [8.07, 6.1, 0.75], [4.72, 5.83, 2.05]], "O": [[1.83, 4.35, 1.1], [10.51, 2.66, 0.56], [9.06, 4.7, 6.18], [5.86, 2.22, 1.5], [6.44, 5.0, 6.78], [4.57, 4.6, 0.54], [8.77, 3.62, 3.5], [8.41, 6.24, 4.1], [2.96, 3.46, 9.16], [0.16, 6.97, 3.82], [8.0, 10.18, 7.52], [3.34, 9.49, 1.07], [9.38, 8.97, 2.46], [2.95, 6.03, 5.35], [0.68, 0.47, 7.55], [1.06, 8.06, 0.71], [3.81, 4.09, 3.3], [6.2, 8.52, 9.1], [9.27, 0.38, 9.71], [3.74, 1.04, 7.19], [1.58, 9.35, 3.23], [4.75, 7.88, 6.97], [8.8, 7.57, 10.24], [7.46, 8.7, 3.97], [6.37, 3.58, 3.5], [9.87, 2.1, 5.73], [0.08, 1.26, 3.4], [1.85, 8.51, 5.9], [7.34, 9.65, 0.63], [9.67, 9.05, 5.28], [0.46, 0.01, 0.9], [5.07, 0.14, 9.65], [3.42, 1.69, 2.09], [8.41, 1.39, 1.83], [5.55, 10.02, 2.38], [7.63, 4.08, 0.82], [2.37, 0.96, 9.71], [0.64, 4.28, 4.11], [6.89, 2.26, 6.49], [4.95, 1.49, 4.36], [5.72, 3.11, 8.95], [2.38, 6.42, 9.97], [0.26, 3.07, 8.16], [10.18, 5.25, 9.86], [4.32, 5.73, 8.39], [7.76, 0.91, 4.24], [8.5, 3.13, 9.1], [2.96, 8.95, 8.61], [9.74, 5.69, 1.83], [2.8, 6.71, 2.2], [0.78, 5.68, 7.17], [4.44, 3.48, 6.0], [5.71, 10.13, 6.06], [2.03, 2.74, 6.11], [2.64, 0.74, 4.55], [9.86, 8.43, 8.12], [7.24, 5.62, 9.4], [5.51, 5.88, 4.37], [7.68, 7.44, 6.88], [3.93, 8.53, 3.91], [6.58, 6.57, 1.87], [4.61, 7.37, 0.51]], "Y": [[5.7, 8.11, 4.99], [2.59, 7.03, 7.43], [4.22, 2.07, 10.5], [1.47, 2.77, 2.51], [8.98, 1.56, 7.64], [0.78, 10.56, 5.31], [1.05, 9.86, 9.41], [9.41, 6.2, 7.98]]}}, "density": {"method": "The volume that VASP's r²SCAN+rVV10 gave after the learned potential's quench.", "known_error": "It was 4% from the measured density (root mean square) in 45 oxide glasses and dense films.", "g_per_cm3": 6.23}, "thermal_conductivity": {"method": "Calculated by the harmonic theory of Allen and Feldman, in r²SCAN+rVV10 without spin, by our plane-wave PAW DFT code. That relaxed the cell's atoms again at its volume, to 0.003 eV/Å, and found its force constants by perturbation theory, at 500 eV and Γ. They were interpolated to 4×4×4 wavevectors, with the long-ranged forces of the Born charges. A mode's diffusivity sums its couplings to the others by the heat flux, and we gave that sum's delta function a Gaussian's standard deviation of 1.3 meV, which is four spacings of the lower half of the modes. The modes have Bose–Einstein statistics, and the structure is frozen at every temperature. Anharmonicity, the long free paths of sound waves, any electrons' heat and a film's interfaces are left out.", "known_error": "It usually reads low, and it failed its check on films. For about 55 bulk oxide glasses at room temperature, it gave a median 0.8 of the measured value, and 0.65 to 1.1 for eight in ten. About a quarter of those were measured as diffusivities, which we multiplied by our own heat capacities. For 19 oxide and nitride films the median was 0.8 too, but that range was 0.5 to 1.6, and it predicted the changes between one laboratory's films no better than assuming none. In–Zn and In–Ga–Zn oxides read 0.45 to 0.75, and no oxide of Hf or Zr could be checked. Other temperatures are nearly unchecked, and the cold values can be much lower still, as Si₃N₄'s was at 100 K.", "cautions": ["Some of these results are doubtful; see the notes after them."], "at_300_k_w_per_m_k": 0.894, "along_x_y_and_z_at_300_k_w_per_m_k": [0.937, 0.864, 0.88], "by_temperature_w_per_m_k": {"100 K": 0.408, "150 K": 0.583, "200 K": 0.718, "250 K": 0.819, "300 K": 0.894, "400 K": 0.99, "500 K": 1.05, "600 K": 1.08}, "notes_on_the_results": {"cautions": ["In this cell, some interpolated modes away from Γ are imaginary, and are left out."]}}, "dielectric_response": {"method": "Perturbation theory in r²SCAN+rVV10 by our DFT code, on a shifted 2×2×2 mesh, with the ions' part from the harmonic modes at Γ. One soft mode can dominate that part in a cell.", "known_error": "These weren't themselves checked against measurements. In 356 oxide cells both constants were a median 2% above those of a method in VASP, whose static constant erred by about 25% against measured oxides. That one was 1.6 to 1.8 times too high for five of nine films with much La or Zr, and only 0.4 to 0.6 of the four highest measured constants, those of Nb₂O₅, SrTa₂O₆, LaLuO₃ and a bismuth borate.", "electronic_dielectric_constant": 3.67, "static_dielectric_constant": 15.0, "mean_born_charges_e": {"Al": 2.86, "Hf": 4.7, "O": -2.22, "Y": 3.82}}, "run_times": ["r²SCAN+rVV10 relaxation, perturbation theory with a field and Allen–Feldman sums in our DFT code (99 atoms): 557 s on 16 vCPUs (AMD EPYC)."]}